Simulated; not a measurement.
{"formula": "LaNiRuP2", "space_group": "I-4m2", "property": "magnetic moments under pressure", "method": {"name": "r²SCAN, from cells of slightly less and more volume with the shape and atoms relaxed, at 0 K", "program": "dft", "known_error": "In our tests of r²SCAN on three strongly magnetic metals, the net moment's fall with pressure was within 12% of the measured one in two of them, but three times too small in YFe₂, and in 29 crystals whose d ln m/d ln V was 1 or more, another meta-GGA found no magnetic order in half, and typically differed by a factor of two in the rest."}, "caution": "The crystal's structure or ground state is in some doubt; see the notes after the results.", "structure": {"cell": {"a": 3.821, "c": 11.726}, "sites": [["La", "2a", 0, 0, 0], ["Ni", "2c", 0, 0.5, 0.25], ["Ru", "2d", 0, 0.5, 0.75], ["P", "4e", 0, 0, 0.3576]], "relaxed_in": "r²SCAN", "starting_structure": "a calculated one from the Alexandria database"}, "values": {"log_moment_slope_with_log_volume": 0.69, "hydrostatic_bulk_modulus_GPa": 118}, "ground_state": {"method": "r²SCAN", "program": "dft", "energy_above_hull_meV_per_atom": 67, "magnetic_order": "ferromagnetic", "kind_of_order_is_decided_in_this_method": false}, "notes_on_the_results": {"notes": ["With 2% less and more volume (steps of 0.02 in ln V), and the shape and atoms relaxed, in the same magnetic order, the pressure changes by +2.45 and −2.27 GPa, which is a bulk modulus of 118 GPa. Each 1% of volume changes a by 0.27% and c by 0.47%.", "The integral of the spin density's size, which is 0.13 μB per atom, changes by −1.60% when squeezed and by +1.16% when stretched, so d ln m/d ln V is 0.69. The net moment changes by −0.006 and +0.004 μB per formula unit.", "The remaining notes are on the crystal's structure and ground state.", "The magnetic order is undecided, since the lowest states are too close to rank with confidence. DFT often gives a metal weak moments that the real one lacks, so this one's may not be real."]}, "run_times": {"this_property": ["r²SCAN relaxation in a fixed cell, 5 runs (5 atoms, 972 k-points, spin-polarised): from 9 s (1 step) to 25 s (2 steps) on 16 vCPUs, summing to 86 s."]}}